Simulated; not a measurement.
{"formula": "Sr4InGe", "space_group": "C2/c", "property": "relaxed structure and formation energy", "method": {"name": "r²SCAN", "program": "dft", "known_error": "On alloys and other crystals with few anions or none in our tests, it missed measured formation enthalpies by 0.05 eV per atom and volumes by 1.5% on average. Its competing phases and elements may have used any of our builds. Put on one zero, their energies agreed within 0.13 meV per atom in nine of ten, but about one magnetic run in fifty ended in another state."}, "notes": ["DFT took every step of the relaxation. No distortion of lower symmetry was looked for, except any that an order of spins or orbitals brings, so the crystal may be unstable against one.", "The hull is built from a list of measured and predicted phases of these elements, in the same method. Most of those were relaxed by a learned potential and then loosely by DFT, which in a few left the potential's cell as it was.", "The states at the Fermi level are averaged over about 0.1 eV.", "A label such as Sr1 counts that element's sites, in the structure's order.", "The formation energy is relative to fcc Sr (ferromagnetic in r²SCAN, unlike the real metal; the moments lower that metal by about 8 meV per Sr atom), tetragonal In and diamond Ge.", "Our list of phases has no other structure of this formula, so none was compared."], "caution": "Some of these results are doubtful; see the notes after them.", "structure": {"cell": {"a": 10.108, "b": 14.984, "c": 6.876, "beta": 116.13}, "sites": [["Sr", "8f", 0.1176, 0.1708, 0.072], ["Sr", "8f", 0.2084, 0.4356, 0.3057], ["In", "4e", 0, 0.6353, 0.25], ["Ge", "4e", 0, 0.0034, 0.25]], "relaxed_in": "r²SCAN", "before_relaxation": {"source": "a calculated one from the Alexandria database", "space_group": "C2/c", "cell": {"a": 9.938, "b": 14.968, "c": 6.631, "beta": 111.29}, "sites": [["Sr", "8f", 0.1152, 0.1726, 0.0619], ["Sr", "8f", 0.2067, 0.429, 0.3447], ["In", "4e", 0, 0.6322, 0.25], ["Ge", "4e", 0, 0.0021, 0.25]]}}, "values": {"formation_energy_eV_per_atom": -0.477, "energy_above_hull_meV_per_atom": 63, "cohesive_energy_eV_per_atom": 2.72, "band_gap_eV": 0.0, "states_at_fermi_level_per_eV_per_atom": 0.31, "unenhanced_sommerfeld_coefficient_mJ_per_K2_per_mol_of_atoms": 0.73, "density_g_per_cm3": 3.82, "volume_Å3_per_atom": 38.96, "magnetic_order": "ferromagnetic", "kind_of_order_is_decided_in_this_method": false, "net_moment_μB_per_formula_unit": 0.12, "dimensions_of_bonding": 3, "is_polar": false, "nearest_neighbours_Å": {"Sr–Ge": 3.24, "Sr–In": 3.53}, "neighbours": {"Sr1": "2 Ge at 3.24 and 3.29 Å, 2 In at 3.53 and 3.54 Å and 8 Sr at 3.86 to 4.23 Å", "Sr2": "2 Ge at 3.30 and 3.31 Å, 2 In at 3.58 and 3.62 Å and 8 Sr at 3.86 to 4.23 Å", "In": "8 Sr at 3.53 to 3.62 Å", "Ge": "8 Sr at 3.24 to 3.31 Å"}, "shortest_distances_of_other_pairs_Å": {"Ge–Ge": 3.44}, "lowest_mixture_of_other_formulas": [{"formula": "Sr2Ge", "space_group": "Pnma", "share_of_atoms": 0.5, "formation_energy_eV_per_atom": -0.649, "structure_is_from": "the Materials Project"}, {"formula": "Sr28In11", "space_group": "Imm2", "share_of_atoms": 0.283, "formation_energy_eV_per_atom": -0.388, "structure_is_from": "the Materials Project"}, {"formula": "Sr3In2", "space_group": "C2/c", "share_of_atoms": 0.217, "formation_energy_eV_per_atom": -0.484, "structure_is_by_analogy": true}], "energy_above_that_mixture_meV_per_atom": 63}, "notes_on_the_results": {"notes": ["The magnetic order is undecided, since a rougher run with opposed spins, which are slight within the atomic spheres, ended near or below parallel spins and wasn't followed up. DFT often gives a metal weak moments that the real one lacks, so this one's may not be real."]}, "run_times": {"relaxation_and_ground_state": ["The learned potential PET-MAD, first guess at the structure, which DFT may not use (12 atoms): 11 s on 4 vCPUs (AMD EPYC).", "r²SCAN single point, 4 runs (12 atoms): from 14 s (80 k-points, light settings) to 61 s (24 k-points, spin-polarised) on 4 vCPUs (AMD EPYC), summing to 2.4 min.", "r²SCAN single point, 19 runs (spin-polarised, light settings): from 11 s (12 atoms, 80 k-points) to 56 s (24 atoms, 45 k-points) on 16 vCPUs (AMD EPYC), summing to 9.7 min.", "r²SCAN relaxation, 8 runs (12 atoms): from 15 s (36 k-points, spin-polarised, 2 steps) to 76 s (216 k-points, spin-polarised, 4 steps) on 16 vCPUs (AMD EPYC), summing to 5.8 min.", "r²SCAN single point with band energies (12 atoms, 192 k-points, bands at 174 k-points, spin-polarised): 63 s on 16 vCPUs (AMD EPYC).", "Together these used 4.6 vCPU-hours."]}}